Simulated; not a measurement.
{"formula": "In2CrF4", "space_group": "P2/m", "property": "plasma frequency and Fermi velocity", "method": {"name": "r²SCAN+U+rVV10 (U = 1 eV on Cr)", "program": "The DFT code and BoltzTraP2 26.3.1", "known_error": "In our tests on 28 metals, its plasma frequencies missed the measured ones by 13% in the median and were mostly too high, most of all in the magnets Fe and FeSn, at 1.7 and 2.6 times the measured."}, "notes": ["BoltzTraP2 interpolated the bands from 1860 irreducible k-points. The sums over the Fermi surface are at 300 K, without spin–orbit coupling. The plasma frequency is Drude's, unscreened. All electrons are taken to have one mean free path λ, which isn't calculated. Correlations that make electrons heavier are left out.", "These figures depend on the U, and this method can leave a real Mott insulator metallic.", "These are the figures of the magnetic order that is given, and can change much with that order.", "The remaining notes are on the crystal's structure and ground state.", "r²SCAN+U+rVV10 can choose the wrong magnetic order, or give one to a crystal that really has none."], "caution": "The crystal's structure or ground state is in some doubt; see the notes after the results.", "structure": {"cell": {"a": 4.926, "b": 3.127, "c": 7.743, "beta": 106.65}, "sites": [["In", "2m", 0.3109, 0, 0.6232], ["Cr", "1b", 0, 0.5, 0], ["F", "2m", 0.0762, 0, 0.8524], ["F", "2n", 0.443, 0.5, 0.1811]], "relaxed_in": "r²SCAN+U+rVV10 (U = 1 eV on Cr)", "starting_structure": "a calculated one from the Alexandria database"}, "values": {"plasma_frequency_eV": 2.67, "rms_fermi_velocity_1e5_m_per_s": 6.37, "resistivity_times_mean_free_path_1e-16_ohm_m2": 47.8, "lowest_plasma_frequency_eV": 0.53, "highest_plasma_frequency_eV": 3.43, "resistivity_times_mean_free_path_along_best_axis_1e-16_ohm_m2": 28.4, "resistivity_times_mean_free_path_along_worst_axis_1e-16_ohm_m2": 877}, "ground_state": {"method": "r²SCAN+U+rVV10", "program": "dft", "energy_above_hull_meV_per_atom": 155, "magnetic_order": "antiferromagnetic", "kind_of_order_is_decided_in_this_method": false}, "notes_on_the_results": {"notes": ["The plasma frequency is 3.43 eV along b, 3.04 at 2° from a and 0.53 at 2° from the normal to the ab plane, with a root mean square of 2.67. On their own k-mesh, these sums have 0.11 states per eV and atom at the Fermi level.", "The resistivity times λ is 28.4 × 10⁻¹⁶ Ω m² along b, 38.0 at 2° from a and 877 at 2° from the normal to the ab plane, with a harmonic mean of 47.8.", "The remaining notes are on the crystal's structure and ground state.", "The crystal's strongest bonds, judged by their lengths, formed layers before its relaxation, and now form a three-dimensional network.", "The magnetic order is undecided, since the lowest states are too close to rank with confidence.", "The crystal comes out as a metal with its U, which suits insulators: a U favours moments, and an order of charges or orbitals that would open a gap can be missed."]}, "run_times": {"this_property": ["r²SCAN+U+rVV10 single point with band energies, 8 runs (14 atoms, 384 k-points, spin-polarised): from 32 s (bands at 103 k-points) to 76 s (bands at 930 k-points) on 16 vCPUs (AMD EPYC), summing to 6.7 min.", "BoltzTraP2, band interpolation and Boltzmann transport, 4 runs (14 atoms, 8 bands): from 4 s (103 irreducible k-points) to 17 s (1,860 irreducible k-points) on 4 vCPUs (Intel Xeon), summing to 33 s.", "Together these used 1.8 vCPU-hours."]}}